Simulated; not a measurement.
{"formula": "SrZnOSe", "space_group": "Cmc2_1", "property": "band gap", "method": {"name": "HSE06, without phonons or spin–orbit coupling, but for the values that name the coupling", "program": "dft", "known_error": "In our tests on 150 semiconductors to which it gave 1 to 4 eV, HSE06 missed the measured gap by 0.3 eV on average, and was up to about 1 eV too narrow in ionic ones."}, "notes": ["In our tests on 16 gaps under 4 eV, HSE06 with the coupling was 0.2 eV narrower than measured on average, and it can be 1 eV narrower in an ionic crystal."], "caution": "The crystal's structure or ground state is in some doubt; see the notes after the results.", "structure": {"cell": {"a": 4.055, "b": 13.526, "c": 6.13}, "sites": [["Sr", "4a", 0, 0.1484, 0], ["Zn", "4a", 0, 0.4393, 0.0967], ["O", "4a", 0, 0.4432, 0.4184], ["Se", "4a", 0, 0.1629, 0.4999]], "relaxed_in": "r²SCAN", "starting_structure": "a calculated one from the Open Quantum Materials Database"}, "values": {"band_gap_eV": 3.2, "gap_type": "direct", "valence_top_at": "Γ", "conduction_bottom_at": "Γ", "least_direct_gap_eV": 3.2, "band_gap_with_spin_orbit_eV": 3.15}, "ground_state": {"method": "r²SCAN", "program": "dft", "energy_above_hull_meV_per_atom": 21, "band_gap_eV": 2.63, "magnetic_order": "none"}, "notes_on_the_results": {"notes": ["The gap with spin–orbit coupling is HSE06's, less the 0.05 eV that the coupling takes from the gap in r²SCAN on this structure.", "The remaining notes are on the crystal's structure and ground state.", "Another structure of this formula, one from OQMD in space group P6_3mc, lies 21 meV per atom below the crystal."]}, "run_times": {"this_property": ["HSE06 single point with band energies (8 atoms, 72 k-points, bands at 2 k-points): 18 s on 16 vCPUs (AMD EPYC).", "r²SCAN+SOC single point with band energies (8 atoms, 72 k-points, with a search for the band edges over many further k-points): 25 s on 16 vCPUs (AMD EPYC).", "Together these used 11 vCPU-minutes.", "Of these, the runs added for a study of the band edges with spin–orbit coupling (methods run: r²SCAN+SOC) used 6.7 vCPU-minutes.", "A calculation may also rest on runs that weren't added for it."]}}